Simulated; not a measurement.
{"material": "amorphous SiO₂/largely crystalline HfO₂ with an oxide layer of 50% Li and 50% Sn, at 3.6×10¹⁴ cations/cm²", "family": "thinner and thicker dipole layers between amorphous silica and largely crystalline hafnia", "design": {"dopant": "Sn", "codopant": "Li", "share": 50, "cations": 4}, "added_cations_1e14_per_cm2": {"Li": 1.81, "Sn": 1.81}, "method": "Learned potentials made this structure. NEP89 quenched the two films, and PET-MAD relaxed them, and then, with every mass set to 25 u, melted the middle of the stack at 5000 K, held it at 3200 K for 4.5 ps, cooled it to 1400 K in 9 ps and then to 100 K, and relaxed it. r²SCAN at 500 eV (PAW, Γ point, dipole correction) then relaxed it for up to 12 steps, towards 0.12 eV/Å. Atoms tagged 0 stayed where the potentials put them, and those tagged 2 moved as one body. The undoped stacks' and crystalline oxides' values were calculated beforehand in the DFT code, with the same PAW files. A threshold shift is the vacuum step of a blank, which is the same stack with a layer of HfO₂, less this stack's. The blank's layer has as many cations as this one. What HSE06 adds to the blank is taken from a blank with eight. No cell was tested for whether bonds still join the silica to the hafnia.", "check_against_measurements": "At this dose the method failed its check. With La, Al and Y, mean shifts from the blank were 0.165 V off, where predicting no shift gives 0.166, though the three came out in the measured order. From the stack with no layer, which wasn't the check's zero, they were 0.05 V off. The measured values were interpolated or scaled from other doses, and the other elements and quantities are unchecked at this one. No measured shift was compared for Li. No measured shift was compared for Sn.", "limits": "There is no silicon channel, gate metal or fixed charge, and the layer was put at the interface by hand. The potentials have no explicit long-range electrostatics. PET-MAD's energies favour large dipoles more than r²SCAN's do, so it probably exaggerates differences between layers. The slab's free faces can set its gap. The melt's height is fixed by an assumed volume for each oxide, which the added thickness mostly repeats.", "note": "This is one small glass. Its step scatters from glass to glass by 0.6 to 1.2 V, depending on the layer, so only the mean of many is a prediction. A state's shares are as the DFT code divides it among the atoms, and another division would give other shares.", "zero_of_the_shifts": "The blank only adds HfO₂ to HfO₂, which should shift nothing, yet its vacuum step lies 0.21 ± 0.05 V from that of the stack with no layer, for an unknown cause. So the zero of these shifts is unsure by about that much, and those from the blank were mostly more negative than the measured ones.", "threshold_shift_of_all_cells_V": {"mean": -0.306, "standard_error": 0.077, "cells": 124, "mean_from_the_stack_with_no_layer": -0.094}, "r2SCAN": {"vacuum_step_hafnia_less_silica_eV": -0.982, "slab_gap_eV": 3.609, "highest_filled_state_shares": {"Si": 0.0, "O": 0.95, "Hf": 0.04, "Sn": 0.0, "Li": 0.0}, "lowest_empty_state_shares": {"Si": 0.02, "O": 0.55, "Hf": 0.11, "Sn": 0.32, "Li": 0.0}, "threshold_shift_V": 0.293, "largest_force_left_eV_per_angstrom": 0.076, "dopants": {"Li": {"effective_coordination_number": 3.18, "oxygen_bond_angstrom": 1.979, "share_of_its_oxygens_on_Si": 0.33, "share_of_its_oxygens_on_Hf": 1.0}, "Sn": {"effective_coordination_number": 4.43, "oxygen_bond_angstrom": 1.995, "share_of_its_oxygens_on_Si": 0.33, "share_of_its_oxygens_on_Hf": 0.67}}, "Si_O_Si_bridges": 45, "oxygens_on_one_Si": 6, "O_O_bonds": 0}, "structure_from_the_learned_potentials": {"cell_angstrom": [10.5, 10.5, 28.0], "elements": "Si O O O O O O O O O Si O Si O O Si Si Si O O O O Si O O O O O Si O O Si O O O Si Si O O O O O O O O Si O Si O O Si Si Si O Si Si Si Si O O Si O O Si O O O Si O O Si O O O Hf Hf Hf O O Hf Hf O O O O Hf O O O Hf O O Hf O O O Hf O O Hf Hf Hf O Hf O O O O Hf O Hf O O O Hf Hf O O O O Hf O Hf O Hf O O O O Hf O O O O O O O Hf O O O O Hf Hf Sn O Sn Li Li O O O O", "tags": "101111111000101100001001001001001111110001001000101111111000110011000111211211111111222211121212121221211221222221112122212122121222112111211222111111111", "positions_angstrom": [[6.561, 4.364, 11.861], [1.604, 3.578, 8.87], [9.097, 1.465, 9.971], [0.561, 2.551, 11.104], [7.666, 5.482, 12.198], [8.052, 9.61, 9.989], [7.05, 0.232, 12.153], [5.825, 4.682, 10.461], [5.475, 9.27, 10.751], [5.848, 6.997, 9.233], [1.526, 3.075, 7.337], [8.261, 9.441, 5.606], [10.305, 1.135, 11.008], [1.726, 1.472, 7.271], [9.853, 6.798, 12.033], [0.744, 6.674, 11.223], [8.939, 3.014, 6.252], [4.393, 4.19, 7.279], [9.164, 0.213, 7.729], [5.529, 4.785, 6.22], [3.924, 0.932, 10.541], [5.599, 0.946, 6.434], [9.341, 0.075, 6.111], [2.726, 0.882, 12.956], [7.541, 5.536, 7.79], [2.897, 3.779, 6.673], [7.294, 1.753, 14.171], [0.413, 10.182, 5.849], [8.28, 0.438, 9.049], [1.785, 7.246, 12.293], [4.138, 5.215, 8.512], [7.196, 8.347, 6.238], [1.143, 5.145, 10.849], [7.459, 8.102, 12.044], [0.692, 10.417, 10.39], [3.59, 1.75, 11.896], [1.407, 9.152, 9.681], [5.54, 4.39, 13.084], [1.435, 9.415, 8.089], [3.192, 10.084, 6.201], [8.231, 4.339, 5.548], [9.813, 0.658, 12.447], [5.116, 2.912, 7.974], [6.744, 0.899, 8.764], [8.38, 6.709, 9.964], [7.1, 5.345, 6.23], [7.702, 2.66, 7.275], [7.386, 6.855, 8.734], [2.928, 9.03, 10.234], [7.171, 6.848, 5.55], [1.6, 3.622, 10.506], [4.875, 5.84, 9.837], [4.609, 4.896, 14.282], [7.2, 2.882, 11.781], [4.23, 9.952, 9.996], [8.328, 6.798, 11.575], [7.006, 9.436, 11.214], [1.708, 10.411, 6.833], [7.702, 8.119, 7.767], [9.097, 1.572, 5.46], [6.607, 1.68, 12.71], [4.159, 3.649, 15.225], [4.488, 10.1, 8.43], [6.295, 1.896, 7.572], [0.719, 7.704, 9.957], [5.002, 1.841, 12.726], [5.653, 8.899, 6.256], [4.717, 10.113, 6.821], [10.487, 3.394, 6.763], [2.985, 3.177, 11.311], [3.344, 6.944, 12.516], [4.013, 6.462, 11.078], [4.775, 6.031, 22.54], [3.686, 2.628, 18.118], [3.342, 10.091, 14.381], [6.214, 9.534, 21.013], [10.486, 2.767, 16.943], [1.263, 6.033, 18.957], [3.35, 5.678, 13.578], [7.664, 0.816, 18.473], [2.628, 7.817, 18.387], [3.991, 7.813, 16.816], [6.153, 4.186, 17.015], [8.985, 6.107, 18.839], [2.333, 6.033, 22.489], [0.963, 2.533, 21.008], [10.026, 9.533, 22.54], [5.099, 0.784, 20.722], [3.726, 9.679, 18.469], [5.368, 6.217, 17.107], [10.125, 2.508, 15.057], [10.348, 7.783, 20.725], [5.207, 9.568, 17.034], [5.1, 7.782, 20.726], [5.181, 9.615, 15.037], [10.349, 4.284, 20.724], [0.137, 9.349, 16.688], [2.333, 2.534, 22.481], [8.986, 9.761, 18.158], [8.879, 4.282, 22.117], [6.216, 2.533, 21.018], [7.708, 4.239, 18.392], [10.026, 6.032, 22.54], [7.981, 7.922, 18.375], [3.699, 0.765, 16.329], [5.099, 4.282, 20.726], [2.375, 0.781, 20.526], [9.381, 9.999, 15.314], [0.964, 6.034, 21.014], [2.333, 9.537, 22.486], [3.627, 4.281, 22.114], [7.584, 2.536, 22.496], [7.627, 4.278, 20.533], [1.262, 4.393, 16.916], [2.513, 4.258, 18.482], [10.37, 6.021, 17.421], [7.627, 0.788, 20.533], [1.236, 2.56, 18.873], [7.626, 7.783, 20.532], [4.774, 9.532, 22.537], [3.627, 0.781, 22.111], [6.551, 2.559, 18.987], [6.213, 6.032, 21.016], [5.383, 6.072, 15.086], [3.628, 7.781, 22.115], [7.584, 9.536, 22.486], [6.482, 9.549, 18.865], [2.377, 4.284, 20.527], [9.161, 4.461, 16.915], [8.878, 7.782, 22.116], [10.027, 2.532, 22.537], [10.348, 0.782, 20.722], [1.319, 7.491, 16.883], [1.795, 9.366, 15.263], [4.774, 2.53, 22.54], [3.753, 5.825, 18.28], [1.247, 9.435, 18.719], [2.434, 0.79, 18.249], [7.584, 6.034, 22.488], [8.939, 2.334, 18.156], [9.339, 7.647, 16.819], [2.376, 7.782, 20.531], [0.964, 9.533, 21.012], [8.88, 0.782, 22.116], [5.027, 2.472, 16.622], [0.866, 0.846, 16.984], [9.165, 1.062, 14.226], [2.516, 7.536, 15.42], [5.609, 7.937, 14.311], [3.889, 8.25, 13.305], [6.313, 0.926, 16.93], [6.547, 7.896, 16.935], [6.51, 6.035, 18.817]]}, "structure_after_r2SCAN": {"cell_angstrom": [10.5, 10.5, 28.0], "elements": "Si O O O O O O O O O Si O Si O O Si Si Si O O O O Si O O O O O Si O O Si O O O Si Si O O O O O O O O Si O Si O O Si Si Si O Si Si Si Si O O Si O O Si O O O Si O O Si O O O Hf Hf Hf O O Hf Hf O O O O Hf O O O Hf O O Hf O O O Hf O O Hf Hf Hf O Hf O O O O Hf O Hf O O O Hf Hf O O O O Hf O Hf O Hf O O O O Hf O O O O O O O Hf O O O O Hf Hf Sn O Sn Li Li O O O O", "tags": "101111111000101100001001001001001111110001001000101111111000110011000111211211111111222211121212121221211221222221112122212122121222112111211222111111111", "positions_angstrom": [[6.577, 4.313, 11.771], [1.604, 3.578, 8.87], [9.107, 1.513, 9.914], [0.576, 2.618, 11.096], [7.735, 5.384, 12.102], [8.089, 9.63, 10.018], [7.042, 0.171, 12.225], [5.836, 4.678, 10.394], [5.517, 9.266, 10.724], [5.848, 6.997, 9.233], [1.526, 3.075, 7.337], [8.261, 9.441, 5.606], [10.316, 1.206, 10.956], [1.726, 1.472, 7.271], [9.887, 6.794, 12.038], [0.802, 6.72, 11.254], [8.939, 3.014, 6.252], [4.393, 4.19, 7.279], [9.164, 0.213, 7.729], [5.529, 4.785, 6.22], [4.09, 1.008, 10.529], [5.599, 0.946, 6.434], [9.341, 0.075, 6.111], [2.67, 0.983, 12.83], [7.541, 5.536, 7.79], [2.897, 3.779, 6.673], [7.424, 1.905, 14.096], [0.413, 10.182, 5.849], [8.28, 0.438, 9.049], [1.849, 7.283, 12.325], [4.138, 5.215, 8.512], [7.196, 8.347, 6.238], [1.205, 5.202, 10.836], [7.462, 8.046, 12.028], [0.709, 10.497, 10.344], [3.629, 1.813, 11.852], [1.431, 9.212, 9.691], [5.547, 4.354, 12.989], [1.435, 9.415, 8.089], [3.192, 10.084, 6.201], [8.231, 4.339, 5.548], [9.771, 0.717, 12.372], [5.116, 2.912, 7.974], [6.744, 0.899, 8.764], [8.409, 6.727, 9.944], [7.1, 5.345, 6.23], [7.702, 2.66, 7.275], [7.386, 6.855, 8.734], [2.945, 9.138, 10.272], [7.171, 6.848, 5.55], [1.631, 3.672, 10.497], [4.876, 5.846, 9.824], [4.828, 5.082, 14.224], [7.088, 2.786, 11.65], [4.282, 9.998, 10.003], [8.365, 6.755, 11.557], [7.036, 9.417, 11.23], [1.708, 10.411, 6.833], [7.702, 8.119, 7.767], [9.097, 1.572, 5.46], [6.626, 1.646, 12.715], [4.448, 3.966, 15.34], [4.488, 10.1, 8.43], [6.295, 1.896, 7.572], [0.76, 7.767, 10.006], [4.99, 1.735, 12.86], [5.653, 8.899, 6.256], [4.717, 10.113, 6.821], [10.487, 3.394, 6.763], [3.045, 3.236, 11.254], [3.434, 7.074, 12.494], [4.037, 6.502, 11.056], [5.262, 6.273, 22.307], [4.17, 2.835, 18.015], [3.684, 10.438, 14.266], [6.701, 9.776, 20.78], [10.926, 3.005, 16.697], [1.735, 6.257, 18.722], [3.527, 5.864, 13.615], [8.148, 1.026, 18.255], [3.09, 8.03, 18.145], [4.452, 8.019, 16.588], [6.661, 4.423, 16.777], [9.456, 6.314, 18.624], [2.82, 6.275, 22.256], [1.45, 2.776, 20.775], [10.513, 9.775, 22.307], [5.586, 1.026, 20.489], [4.181, 9.91, 18.204], [5.826, 6.434, 16.865], [10.394, 2.714, 14.842], [10.835, 8.026, 20.492], [5.672, 9.764, 16.792], [5.587, 8.024, 20.493], [5.535, 9.814, 14.8], [10.836, 4.526, 20.491], [0.566, 9.594, 16.548], [2.82, 2.776, 22.248], [9.46, 9.969, 18.05], [9.366, 4.524, 21.884], [6.704, 2.775, 20.785], [8.201, 4.475, 18.166], [10.513, 6.275, 22.306], [8.426, 8.132, 18.162], [4.128, 1.066, 16.127], [5.586, 4.524, 20.492], [2.862, 1.023, 20.293], [9.674, 10.287, 15.301], [1.451, 6.276, 20.781], [2.82, 9.779, 22.253], [4.114, 4.523, 21.881], [8.071, 2.778, 22.263], [8.114, 4.521, 20.3], [1.708, 4.614, 16.678], [2.972, 4.49, 18.24], [10.829, 6.251, 17.193], [8.114, 1.031, 20.3], [1.694, 2.819, 18.644], [8.113, 8.025, 20.299], [5.261, 9.774, 22.304], [4.114, 1.024, 21.878], [7.0, 2.788, 18.732], [6.7, 6.274, 20.782], [5.762, 6.26, 14.827], [4.115, 8.024, 21.882], [8.071, 9.779, 22.253], [6.946, 9.772, 18.631], [2.864, 4.527, 20.294], [9.609, 4.702, 16.681], [9.365, 8.025, 21.883], [10.514, 2.774, 22.304], [10.835, 1.025, 20.489], [1.775, 7.708, 16.664], [2.215, 9.664, 15.194], [5.262, 2.773, 22.307], [4.228, 6.047, 18.058], [1.713, 9.67, 18.493], [2.888, 1.03, 18.031], [8.071, 6.276, 22.255], [9.396, 2.57, 17.929], [9.792, 7.889, 16.638], [2.863, 8.025, 20.298], [1.451, 9.775, 20.779], [9.366, 1.025, 21.883], [5.518, 2.716, 16.537], [1.292, 1.107, 16.8], [9.324, 1.276, 14.162], [2.958, 7.827, 15.186], [5.818, 8.122, 14.026], [4.009, 8.407, 13.208], [6.768, 1.13, 16.721], [7.004, 8.107, 16.692], [6.981, 6.282, 18.578]]}, "run_times": ["melt and quench of 2 cells with the learned potential PET-MAD, 64 runs (153 atoms): 2,410 to 6,810 s each on 4 vCPUs (AMD EPYC, Intel Xeon).", "r²SCAN relaxation, 128 runs (153 atoms): 100 to 807 s each on 16 vCPUs (AMD EPYC, Intel Xeon).", "HSE06 single point, 4 runs (153 atoms): 536 to 932 s each on 16 vCPUs (AMD EPYC, Intel Xeon)."]}